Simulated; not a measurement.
{"formula": "HfRu4Zn2Ge", "space_group": "P4/mmm", "property": "relaxed structure and formation energy", "method": {"name": "r²SCAN", "program": "dft", "known_error": "On alloys and other crystals with few anions or none in our tests, it missed measured formation enthalpies by 0.05 eV per atom and volumes by 1.5% on average. Its competing phases and elements may have used any of our builds. Put on one zero, their energies agreed within 0.13 meV per atom in nine of ten, but about one magnetic run in fifty ended in another state."}, "notes": ["A learned potential took the relaxation's first steps, and DFT finished it. No distortion of lower symmetry was looked for, except any that an order of spins or orbitals brings, so the crystal may be unstable against one.", "The values with spin–orbit coupling rest on a further run, with no atom moved and the spins started along c. All the others leave it out.", "The hull is built from a list of measured and predicted phases of these elements, in the same method. Most of those were relaxed by a learned potential and then loosely by DFT, which in a few left the potential's cell as it was.", "In our tests the cohesive energies of 22 transition metals missed by 0.4 eV per atom on average, and a compound carries its elements' errors in proportion.", "The states at the Fermi level are averaged over about 0.1 eV.", "A label such as Zn1 counts that element's sites, in the structure's order.", "Our list of phases has no other structure of this formula, so none was compared."], "caution": "Some of these results are doubtful; see the notes after them.", "values": {"formation_energy_eV_per_atom": -0.317, "energy_above_hull_meV_per_atom": 89, "cohesive_energy_eV_per_atom": 5.11, "band_gap_eV": 0.0, "states_at_fermi_level_per_eV_per_atom": 0.73, "unenhanced_sommerfeld_coefficient_mJ_per_K2_per_mol_of_atoms": 1.72, "density_g_per_cm3": 11.45, "volume_Å3_per_atom": 14.25, "magnetic_order": "ferromagnetic", "kind_of_order_is_decided_in_this_method": false, "net_moment_μB_per_formula_unit": 1.09, "formation_energy_with_spin_orbit_eV_per_atom": -0.318, "band_gap_with_spin_orbit_eV": 0.0, "states_at_fermi_level_with_spin_orbit_per_eV_per_atom": 0.74, "dimensions_of_bonding": 3, "is_polar": false, "nearest_neighbours_Å": {"Ru–Ge": 2.58, "Ru–Zn": 2.58, "Hf–Ru": 2.71}, "neighbours": {"Hf": "8 Ru at 2.71 Å and 6 Zn (4 at 3.05 and 2 at 3.07 Å)", "Ru": "4 Zn (2 at 2.58 and 2 at 2.71 Å), 2 Ge at 2.58 Å, 2 Hf at 2.71 Å and 5 Ru (1 at 2.84 and 4 at 3.05 Å)", "Zn1": "8 Ru at 2.58 Å, 4 Ge at 3.05 Å and 2 Hf at 3.07 Å", "Zn2": "8 Ru at 2.71 Å, 4 Hf at 3.05 Å and 2 Ge at 3.07 Å", "Ge": "8 Ru at 2.58 Å and 6 Zn (4 at 3.05 and 2 at 3.07 Å)"}, "lowest_mixture_of_other_formulas": [{"formula": "Ru2HfGe", "space_group": "Fm-3m", "share_of_atoms": 0.5, "formation_energy_eV_per_atom": -0.694, "structure_is_from": "the Materials Project"}, {"formula": "RuZn3", "space_group": "I4/mmm", "share_of_atoms": 0.333, "formation_energy_eV_per_atom": -0.175, "structure_is_from": "the Materials Project"}, {"formula": "Ru", "share_of_atoms": 0.167}], "energy_above_that_mixture_meV_per_atom": 89}, "structure": {"cell": {"a": 4.309, "c": 6.139}, "sites": [["Hf", "1a", 0, 0, 0], ["Ru", "4i", 0, 0.5, 0.2689], ["Zn", "1b", 0, 0, 0.5], ["Zn", "1c", 0.5, 0.5, 0], ["Ge", "1d", 0.5, 0.5, 0.5]], "relaxed_in": "r²SCAN", "before_relaxation": {"source": "a calculated one from the Open Quantum Materials Database", "space_group": "P4/mmm", "cell": {"a": 4.334, "c": 6.212}, "sites": [["Hf", "1a", 0, 0, 0], ["Ru", "4i", 0, 0.5, 0.2675], ["Zn", "1b", 0, 0, 0.5], ["Zn", "1c", 0.5, 0.5, 0], ["Ge", "1d", 0.5, 0.5, 0.5]]}}, "notes_on_the_results": {"notes": ["The formation energy is relative to hcp Hf, hcp Ru, hcp Zn and diamond Ge.", "The magnetic order is undecided, since the lowest states are too close to rank with confidence. DFT often gives a metal weak moments that the real one lacks, so this one's may not be real."]}, "run_times": {"relaxation_and_ground_state": ["The learned potential PET-MAD, first guess at the structure, which DFT may not use (8 atoms): 14 s on 4 vCPUs (AMD EPYC).", "r²SCAN single point, 17 runs: from 11 s (8 atoms, 256 k-points, light settings) to 84 s (16 atoms, 128 k-points, spin-polarised, light settings) on 4 vCPUs, summing to 11 min.", "r²SCAN single point (16 atoms, 384 k-points, spin-polarised): 12 s on 16 vCPUs (AMD EPYC).", "r²SCAN relaxation, 4 runs: from 7 s (8 atoms, 768 k-points, 4 steps) to 31 s (16 atoms, 384 k-points, spin-polarised, 4 steps) on 16 vCPUs, summing to 71 s.", "r²SCAN single point with band energies (8 atoms, 768 k-points, bands at 193 k-points, spin-polarised): 12 s on 16 vCPUs (AMD EPYC).", "r²SCAN single point with density of states (8 atoms, 245 k-points, 1,960-point k-mesh for the density of states, spin-polarised): 18 s on 16 vCPUs (Intel Xeon).", "r²SCAN+SOC single point with density of states (8 atoms, 245 k-points, 1,960-point k-mesh for the density of states): 44 s on 16 vCPUs (Intel Xeon).", "Together these used 85 vCPU-minutes."]}}